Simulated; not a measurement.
{"formula": "Ni2CuSn", "space_group": "Fm-3m", "property": "optical response and colour of a metal", "method": {"name": "r²SCAN", "program": "dft", "known_error": "In our tests on 21 metals, its reflectance near 633 nm missed the measured one by 4 percentage points in the median, but by 19 to 28 in copper, TiN and AuAl₂, and in an earlier test by 38 in VN."}, "notes": ["The spectrum is that of independent particles, without local fields or spin–orbit coupling. The free electrons' damping isn't calculated, but taken as 0.1 eV. The transitions between bands are smeared by 0.1 eV, and their lifetimes, which would smooth peaks and dips, are left out.", "A reflectance is a flat surface's at normal incidence, and the colour is that of its mirror reflection in daylight. They and ε are means over polarisations. The film is free-standing and has that mean ε, and the sunlight is AM1.5G. The sphere is far smaller than the wavelength, and a value for a range is a mean over photon energy. The dip is the lowest clear local minimum from 390 to 750 nm, and its place is only rough.", "r²SCAN puts the filled d bands of Cu too high, so any transitions from them begin too low, in a true metal by some tenths of an eV.", "The lowest plasmon is taken as the first energy at which ε₁ rises through zero with an ε₂ under 2, or under 5 if that zero is sharp. The strongest peak of energy loss can lie far higher. Over 8 eV ε₁ often grazes zero, so the plasmon can be many eV wide, and another zero could have counted. Its energy hasn't been tested against measurement.", "The remaining notes are on the crystal's structure and ground state.", "A real form can lie above another if it is made at high pressure or temperature. DFT can also misrank two forms, as r²SCAN puts rutile above anatase, and hcp Co above bcc."], "structure": {"cell": {"a": 5.916}, "sites": [["Ni", "8c", 0.25, 0.25, 0.25], ["Cu", "4a", 0, 0, 0], ["Sn", "4b", 0.5, 0.5, 0.5]], "relaxed_in": "r²SCAN", "starting_structure": "a measured one from the Crystallography Open Database"}, "values": {"unscreened_plasma_energy_of_free_electrons_eV": 6.87, "lowest_plasmon_eV": 14.05, "interband_onset_eV": null, "reflectance_percent": {"450 nm": 33, "550 nm": 44, "633 nm": 48, "650 nm": 49}, "permittivity_at_633_nm": {"ε1": -2.4, "ε2": 9.6}, "dip_in_reflectance": {"wavelength_nm": 440, "reflectance_percent": 33}, "interband_ε2": {"0.5 eV": 4.8, "0.75 eV": 2.9, "1 eV": 7.4, "1.25 eV": 12, "1.5 eV": 9.7, "2 eV": 9.1, "3 eV": 9.5, "5 eV": 7.4}, "plasmonic_quality_−ε1/ε2_at_633_nm": 0.25, "colour_CIELAB": {"L*": 72, "a*": 1, "b*": 11, "C*": 11}, "sunlight_absorbed_by_an_opaque_piece_percent": 39, "daylight_through_a_10_nm_film_percent": 43, "absorption_of_a_small_sphere_in_water_um2_per_um3": {"400 to 700 nm": 24, "700 to 1350 nm": 7.9}, "mean_interband_ε2_from_800_to_2500_nm": 7.5}, "ground_state": {"method": "r²SCAN", "program": "dft", "energy_above_hull_meV_per_atom": 39, "magnetic_order": "none"}, "notes_on_the_results": {"notes": ["The mean ε₁ first rises through zero at 2.47 eV, but with an ε₂ of 8.5 that is too damped to count as a plasmon. The lowest zero that is sharp, or has little loss, is the plasmon at 14.05 eV.", "Up to 8 eV, the mean ε₂ of the transitions between bands has local peaks of 12 at 1.3 eV, 11 at 3.2 eV and 11 at 5.5 eV. It is already over 1 at 0.3 eV, the lowest energy that is looked at, so no onset is given. A clear window, in which it stays under 1 just above the plasmon, is looked for only where the plasmon lies under 5 eV.", "Between 0.5 and 5 eV, a small sphere of it in water absorbs with its most prominent peak at 4.60 eV, where its cross-section for each volume is 43 μm² per μm³ and ε is 2.1 + 6.9i. The sphere's plasmon needs ε₁ near −3.5 and a small ε₂.", "The remaining notes are on the crystal's structure and ground state.", "Another structure of this formula, one from Alexandria in space group Pmmn, lies 7 meV per atom below the crystal."]}, "run_times": {"this_property": ["r²SCAN single point with independent-particle optics (4 atoms, 11×11×11 k-mesh, 28 empty bands): 82 s on 4 vCPUs (AMD EPYC)."]}}